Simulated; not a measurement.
{"formula": "CrVMo2O6", "space_group": "R3", "property": "surface energy and band edges", "of": {"face": "(0 1 -1 5)", "terminations": ["O, with VMoO at 0.51 Å beneath it as cut", "O, with CrMoO at 0.45 Å, O at 0.93 Å and O at 1.23 Å beneath it as cut"]}, "method": {"name": "r²SCAN+U (U = 1 eV on Cr, 1 eV on V and 2.7 eV on Mo) on a slab", "program": "our DFT code"}, "notes": ["The cut breaks 10.9 Mo–O (2.11 to 2.13 Å), 6.6 Cr–O (1.98 to 2.07 Å) and 4.4 V–O (2.12 Å) bonds per nm², for the two new faces together.", "The slab's two sides differ, so its energy and stress are their means, and any pair of numbers is in the order of the terminations.", "With a U, the d or f electrons at a face may have several states, and no other was sought.", "The slab is bare and stoichiometric. A learned potential (PET-OMat) chose its cut.", "The remaining notes are on the crystal's structure and ground state.", "In r²SCAN+U, our DFT code puts Mo₂O₃, of which our lists have no measured sample, 0.2 eV per Mo below a mixture of Mo and MoO₂, with the metal at its fitted energy. VASP, whose U acts on other orbitals, puts it 0.1 eV above. So the energy of a reaction in which trivalent Mo changes its valence is unsure by a few tenths of an eV per Mo, which can bear on the energy above the hull.", "The gap in r²SCAN+U may be too narrow, but a U on Mo or W can also open a gap in a crystal that is really a metal.", "r²SCAN+U can choose the wrong magnetic order, or give one to a crystal that really has none."], "caution": "Some of these results are doubtful; see the notes after them.", "values": {"mean_surface_energy_J_per_m2": null, "ionisation_energy_eV": null, "electron_affinity_eV": null}, "structure": {"cell": {"a": 5.167, "c": 14.234}, "sites": [["Cr", "3a", 0, 0, 0], ["V", "3a", 0, 0, 0.4971], ["Mo", "3a", 0, 0, 0.1941], ["Mo", "3a", 0, 0, 0.6923], ["O", "9b", 0.0112, 0.3705, 0.2615], ["O", "9b", 0.0219, 0.7051, 0.0935]], "relaxed_in": "r²SCAN+U (U = 1 eV on Cr, 1 eV on V and 2.7 eV on Mo)", "starting_structure": "a calculated one from the Alexandria database", "slab": {"atoms": 160, "thickness_A": 19.2, "surface_cell": {"a": 5.17, "b": 17.68, "gamma": 90.0}}}, "ground_state": {"method": "r²SCAN+U", "program": "our DFT code", "energy_above_hull_meV_per_atom": 29, "magnetic_order": "antiferromagnetic", "kind_of_order_is_decided_in_this_method": false}, "notes_on_the_results": {"notes": ["As cut, the slab has an electric field inside, from a polar cut or from charge that passes between its sides, and it wasn't relaxed. Another termination of this face needn't have one. Such a field tilts a slab's levels, and makes its energy depend on its thickness. So its figures are unreliable, and none is given as a value.", "The remaining notes are on the crystal's structure and ground state.", "The magnetic order is undecided, since the lowest states are too close to rank with confidence."], "on_the_method": {"known_error": "None applies, since it gives no value."}}, "run_times": {"this_property": ["The learned potential PET-OMat, first guess at the structure, which DFT may not use (20 atoms): 10 s on 4 vCPUs (AMD EPYC).", "The learned potential PET-OMat, screening and relaxations of candidate slabs, 8 runs: from 8 s (at most 96 atoms) to 6.0 min (at most 200 atoms, 7 faces) on 16 vCPUs (AMD EPYC), summing to 17 min.", "Our DFT code, r²SCAN+U single point, 27 runs (spin-polarised): from 20 s (20 atoms, 90 k-points) to 18 min (60 atoms, 121 k-points, cell with vacuum) on 16 vCPUs, summing to 2.8 h.", "Our DFT code, r²SCAN+U single point, 4 runs (20 atoms, spin-polarised): from 23 s (48 k-points) to 37 s (80 k-points) on 4 vCPUs (AMD EPYC), summing to 1.9 min.", "Our DFT code, r²SCAN+U single point, 2 runs (44 k-points, spin-polarised, cell with vacuum): 33 min (120 atoms) and 85 min (160 atoms) on 32 vCPUs (Intel Xeon).", "Our DFT code, r²SCAN+U relaxation in a fixed cell, 10 runs (spin-polarised): from 34 s (20 atoms, 72 k-points, 5 steps) to 13 min (120 atoms, 9 k-points, cell with vacuum, 7 steps) on 16 vCPUs (Intel Xeon), summing to 48 min.", "Our DFT code, r²SCAN+U single point with band energies, 2 runs (120 atoms, 12 k-points, spin-polarised, cell with vacuum): 8.8 min (bands at 22 k-points) and 15 min (bands at 17 k-points) on 16 vCPUs.", "Our DFT code, r²SCAN+U single point with band energies (20 atoms, 32 k-points, bands at 1 k-point, spin-polarised): 11 s on 4 vCPUs (AMD EPYC).", "Our DFT code, HSE06 single point with band energies (20 atoms, 32 k-points, bands at 4 k-points, spin-polarised): 82 s on 16 vCPUs (AMD EPYC).", "Our DFT code, HSE06 single point, unfinished (80 atoms, 8 k-points, spin-polarised, cell with vacuum): 5.0 h on 32 vCPUs (AMD EPYC).", "Our DFT code, HSE06 single point (80 atoms, 4 k-points, spin-polarised, cell with vacuum): 2.4 h on 32 vCPUs (Intel Xeon).", "Together these used 371 vCPU-hours.", "These runs were for 10 cuts of its faces together."]}}